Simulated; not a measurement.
{"step": "CH3O* → HCHO* + H*", "face": "Ru(10-11)", "about": "Part of a network of reactions for the thermal atomic layer deposition of Ru on itself. The slab was cut from the crystal at rev-vdW-DF2's lattice (a = 2.711, c = 4.276 Å), and is 6.5 Å thick, with its lowest 50% of atoms held. In rev-vdW-DF2 its surface energy is 10% above that of the lowest face that was tried, (0001). In rev-vdW-DF2's tests of this slab with Cl, CO and an adatom, a finer k-mesh than the energies' moved an energy of adsorption by up to 0.02 eV (1.0%), a wider cell (where the site was the same) by 0.008 eV (0.4%), and more held layers by 0.09 eV (4.8%), where the percentages are of those energies' mean size.", "method": "Plane-wave PAW DFT in our DFT code. rev-vdW-DF2 made the structures and vibrations, from starts that learned potentials proposed, and r²SCAN+rVV10, optB88-vdW and RPBE are single points on those structures. optB88-vdW is close kin to rev-vdW-DF2, so their agreement shows little, and RPBE has no dispersion, so it binds large fragments too weakly. A star marks what is adsorbed. Each fragment is alone in its cell on a clean face, where a film that grows is crowded and rough. Energies are electronic, with no zero-point energy unless they say so. The slab is Ru56, with its lowest 28 atoms held, in a cell of 0.93 nm² by 22.5 Å, with a dipole correction. Its k-mesh is 2×2 shifted for structures and 3×3 for energies, which are extrapolated from a Gaussian smearing of 0.2 eV. Each energy had a search for lower electronic states. rev-vdW-DF2's also tested for a magnet, and the other methods have spin only where it found one. Wavenumbers are with the slab held still, so by the reduced mass the stretch of a bond to one of its atoms is too low, by up to about half where that atom is much the lighter. Reactants and products are each at their lowest found, and apart, from runs that aren't among those timed here. Atoms count as bonded within 1.22 times the sum of their covalent radii plus 0.1 Å, and hollows of different stacking aren't told apart.", "search": "The learned potential PET-MAD began 18 scans and 40 guesses with the bonds half made, and refined the lowest, which it also tried at 24 other places. Another learned potential climbed from 32 copies of the lowest tops. DFT tried 4 of the lowest paths, and a lower one may exist. Moves between sites and conformers are taken to be faster than the step. One calculator jumped between all these structures, which is the likely cause of any warning on its trajectory's energy.", "known_errors": ["Against 15 barriers of small molecules on Ru, Rh, Ir and NiAl, derived from measurements (three are those of functionals that match molecular beams, one of them RPBE), the mean absolute error was 0.41 eV (46% of the mean size) in rev-vdW-DF2, 0.50 (55%) in r²SCAN+rVV10, 0.35 (39%) in optB88-vdW and 0.16 (18%) in RPBE. On average rev-vdW-DF2 put the 7 from the gas 0.56 eV (77%) too low, the 5 splittings on the surface 0.29 eV (31%) too low and the 3 recombinations 0.28 eV (22%) too high. In rev-vdW-DF2, 29 differences between them of over 0.2 eV (0.87 on average) were 58% off, and 86% had the right sign. So rev-vdW-DF2 missed our pass mark (0.2 eV and 25%, with differences under 50% off and 85% right in sign). RPBE met it. Trends between faces are barely tested. No measured case had a halogen, a precursor or a large ligand, or was on Mo or a silicide.", "A random 162 steps were searched again on PET-MAD alone, about three times as hard and from another seed. In rev-vdW-DF2 its top was over 0.1 eV lower (about 14% of a typical barrier) in 24, and that much higher in 11. Only 10 of the lower ones were converged saddles that lead to the products, and those were at most 0.5 eV lower.", "As a test of the program alone, VASP made r²SCAN+rVV10 single points on the same structures for 1099 steps of smaller fragments without spin. Its barriers differed from our DFT code's by a mean 0.004 eV (0.6% of their mean size), and by at most 0.03."], "outcome": "The top is a saddle that was converged on DFT's forces, with a negative curvature along its mode. DFT relaxations from its two sides gave the structures before and after it. Those could stop at 0.05 eV/Å, so either may be a shelf and no true minimum.", "top_above_the_reactants_eV": {"rev-vdW-DF2": 0.73, "r²SCAN+rVV10": 0.73, "optB88-vdW": 0.81, "RPBE": 0.84, "range": "0.11 eV, 14% of their mean size (0.08 eV without RPBE)"}, "reaction_energy_eV": {"rev-vdW-DF2": -0.35, "r²SCAN+rVV10": -0.46, "optB88-vdW": -0.21, "RPBE": -0.1, "range": "0.36 eV, 129% of their mean size (0.25 eV without RPBE)", "signs": "agree"}, "rates": {"about": "By transition-state theory, at kT/h over the highest in free energy of the top and the two sides, with no tunnelling, diffusion or count of equivalent paths. Where two fragments meet, a constant is per site, and is to be multiplied by both coverages. The adsorbate's atoms vibrate harmonically on a rigid slab, with imaginary modes and those under 50 cm⁻¹ raised to that, which understates the entropy of what is loosely bound.", "°C": [200, 300, 400], "forward": {"rev-vdW-DF2_zero_point_change_to_the_top_eV": -0.16, "rev-vdW-DF2_prefactor_over_the_top_at_300_°C_per_s": "2.3e+12", "log10_rate_constant_per_s": {"rev-vdW-DF2": [6.2, 7.3, 8.1], "r²SCAN+rVV10": [6.2, 7.3, 8.1], "optB88-vdW": [5.4, 6.6, 7.5], "RPBE": [5.0, 6.4, 7.3], "range": [1.2, 0.9, 0.8], "range_without_RPBE": [0.8, 0.7, 0.6]}}, "backward": {"rev-vdW-DF2_zero_point_change_to_the_top_eV": 0.06, "rev-vdW-DF2_prefactor_over_the_top_at_300_°C_per_s": "3.4e+13", "log10_rate_constant_per_s": {"rev-vdW-DF2": [1.3, 3.5, 5.0], "r²SCAN+rVV10": [0.1, 2.5, 4.2], "optB88-vdW": [2.0, 4.1, 5.6], "RPBE": [2.8, 4.7, 6.1], "range": [2.7, 2.2, 1.9], "range_without_RPBE": [1.9, 1.6, 1.4]}}}, "in_rev-vdW-DF2": {"apart": {"CH3O*": "O to 3 Ru", "HCHO*": "C to 2 Ru; H to 1 Ru; O to 2 Ru", "H*": "H to 3 Ru"}, "along_the_path": {"before": {"eV_against_the_top_on_the_structures_mesh": -0.41, "parting_C1–H4_Å": 1.1, "bonded": "O to 2 Ru"}, "top": {"eV_against_the_top_on_the_structures_mesh": 0.0, "parting_C1–H4_Å": 1.43, "bonded": "C to 1 Ru; H to 1 Ru; O to 2 Ru"}, "after": {"eV_against_the_top_on_the_structures_mesh": -0.6, "parting_C1–H4_Å": 2.24, "bonded": "C to 1 Ru; H to 2 Ru; O to 2 Ru"}}, "at_the_top": {"bonds_to_the_slab_Å": {"C1–Ru(s)": [2.33], "H4–Ru(s)": [1.7], "O5–Ru(s)": [2.14, 2.14]}, "own_bonds_Å": {"C1–H2": 1.1, "C1–H3": 1.1, "C1–O5": 1.41}, "bader_charge_e": -0.51, "bader_charges_e": {"C1": 0.38, "H2": 0.05, "H3": 0.05, "H4": -0.04, "O5": -0.96}, "work_function_eV": {"clean": 5.2, "with_it": 4.84}, "d_band_centre_of_the_bonded_atoms_when_clean_eV": -1.38, "largest_move_of_a_slab_atom_Å": 0.06, "wavenumbers_cm-1": "809i 153 159 215 277 377 577 904 918 1203 1224 1405 1847 2928 3003", "structure_Å": "C1 0.00 0.00 2.02; H2 -0.25 -0.91 2.59; H3 -0.24 0.92 2.58; H4 -1.24 0.00 1.30; O5 1.37 -0.01 1.67; Ru(s) -0.55 0.00 -0.25; Ru(s) 1.71 -1.36 0.04; Ru(s) 1.71 1.35 0.05"}}, "run_times": ["a search for a fragment's poses with the learned potential PET-MAD (61 atoms): 101 s on 16 vCPUs (AMD EPYC).", "a search for a step's saddles with the learned potential PET-MAD (61 atoms): 632 s on 16 vCPUs (Intel Xeon).", "rev-vdW-DF2 search for a saddle and its ends in our DFT code, with the learned potential PET-MAD choosing the steps, 2 runs (61 atoms): 307 to 547 s each on 16 vCPUs (AMD EPYC).", "rev-vdW-DF2 relaxation of a slab in our DFT code (56 atoms): 27 s on 16 vCPUs (AMD EPYC).", "rev-vdW-DF2 single point on a slab in our DFT code, with a search for lower electronic states, 3 runs (56 to 61 atoms): 19 to 350 s each on 16 vCPUs (AMD EPYC, Intel Xeon).", "r²SCAN+rVV10 single point on a slab in our DFT code, with a search for lower electronic states, 2 runs (56 to 61 atoms): 134 to 359 s each on 16 vCPUs (AMD EPYC, Intel Xeon).", "optB88-vdW single point on a slab in our DFT code, with a search for lower electronic states, 2 runs (56 to 61 atoms): 45 to 78 s each on 16 vCPUs (AMD EPYC, Intel Xeon).", "RPBE single point on a slab in our DFT code, with a search for lower electronic states, 2 runs (56 to 61 atoms): 47 to 65 s each on 16 vCPUs (AMD EPYC, Intel Xeon).", "searches for saddles and their ends with a learned potential, and not DFT (61 atoms): 16 s on one shared H100.", "rev-vdW-DF2 force constants of an adsorbate by finite differences in our DFT code (61 atoms): 776 s on 16 vCPUs (Intel Xeon)."]}